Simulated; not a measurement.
{"fragment": "CH2CHCCH", "formula": "C4H4", "face": "Mo(111)", "about": "Part of a network of reactions for the thermal atomic layer deposition of Mo on itself. The slab was cut from the crystal at rev-vdW-DF2's lattice (a = 3.149 Å), and is 9.7 Å thick, with its lowest 50% of atoms held. In rev-vdW-DF2 its surface energy is 8% above that of the lowest face that was tried, (110). In rev-vdW-DF2's tests of this slab with Cl, CO and an adatom, a finer k-mesh than the energies' moved an energy of adsorption by up to 0.03 eV (1.5%), a wider cell (where the site was the same) by 0.010 eV (0.6%), and more held layers by 0.06 eV (3.7%), where the percentages are of those energies' mean size.", "method": "Plane-wave PAW DFT. rev-vdW-DF2 made the structures and vibrations, from starts that learned potentials proposed, and r²SCAN+rVV10, optB88-vdW and RPBE are single points on those structures. optB88-vdW is close kin to rev-vdW-DF2, so their agreement shows little, and RPBE has no dispersion, so it binds large fragments too weakly. A star marks what is adsorbed. Each fragment is alone in its cell on a clean face, where a film that grows is crowded and rough. Energies are electronic, with no zero-point energy unless they say so. The slab is Mo84, with its lowest 42 atoms held, in a cell of 1.20 nm² by 25 Å, with a dipole correction. Its k-mesh is 2×2 shifted for structures and 3×3 shifted for energies, which are extrapolated from a Gaussian smearing of 0.2 eV. Each energy had a search for lower electronic states. rev-vdW-DF2's also tested for a magnet, and the other methods have spin only where it found one. Free molecules and solids were relaxed in rev-vdW-DF2 too, in cells and meshes of their own, and each method has one cutoff for them and the slab. Atoms count as bonded within 1.22 times the sum of their covalent radii plus 0.1 Å, and hollows of different stacking aren't told apart. Wavenumbers are with the slab held still, so by the reduced mass the stretch of a bond to one of its atoms is too low, by up to about half where that atom is much the lighter.", "search": "The learned potential PET-MAD relaxed 112 starts, which were made by docking it at random sites. It then tried 64 changes to the lowest. Another learned potential relaxed 144 more starts. DFT relaxed 5 of the proposed structures.", "known_errors": ["Against 9 binding energies of H, O and small molecules on Ru, Rh and Ir, derived from measurements, the mean absolute error was 0.33 eV (29% of the mean size) in rev-vdW-DF2, 0.49 (43%) in r²SCAN+rVV10, 0.33 (29%) in optB88-vdW and 0.29 (25%) in RPBE. In rev-vdW-DF2, all of them were too strong. RPBE's error is mostly that of NH₃ and two alkanes, which it binds too weakly or not at all. In rev-vdW-DF2, 7 differences between them of over 0.2 eV (0.61 on average) were 25% off, and 100% had the right sign. So rev-vdW-DF2 missed our pass mark (0.2 eV and 25%, with differences under 50% off and 85% right in sign). Trends between faces are barely tested. No measured case had a halogen, a precursor or a large ligand, or was on Mo or a compound.", "A random 75 early fragments were searched again, about three times as hard and from another seed. In rev-vdW-DF2 that found a state over 0.1 eV lower (3% of a mean formation energy) in 6 of them, by at most 0.8 eV. The larger ones among them had had about 50 to 65 starts on PET-MAD, where later ones have 112."], "adsorption_energy_eV": {"reaction": "CH2CHCCH(g) → CH2CHCCH*", "rev-vdW-DF2": -4.09, "r²SCAN+rVV10": -4.53, "optB88-vdW": -3.8, "RPBE": -2.7, "range": "1.83 eV, 48% of their mean size (0.73 eV without RPBE)", "signs": "agree"}, "formation_energy_eV": {"reaction": "4 CH4(g) → CH2CHCCH* + 6 H2(g)", "rev-vdW-DF2": 2.81, "r²SCAN+rVV10": 3.1, "optB88-vdW": 2.99, "RPBE": 4.42, "range": "1.61 eV, 48% of their mean size (0.29 eV without RPBE)", "signs": "agree"}, "desorption": {"about": "Whole, by detailed balance with an ideal gas, assuming that every collision sticks with no barrier, on 15 sites a nm². It may react sooner. The adsorbate's atoms vibrate harmonically on a rigid slab, with imaginary modes and those under 50 cm⁻¹ raised to that, which understates the entropy of what is loosely bound.", "°C": [200, 300, 400], "rev-vdW-DF2_zero_point_change_on_adsorbing_eV": -0.04, "free_energy_of_adsorption_at_10_Pa_eV": {"rev-vdW-DF2": [-2.71, -2.41, -2.11], "r²SCAN+rVV10": [-3.14, -2.84, -2.54], "optB88-vdW": [-2.42, -2.12, -1.82], "RPBE": [-1.32, -1.02, -0.72]}, "log10_rate_constant_per_s": {"rev-vdW-DF2": [-24.8, -17.1, -11.8], "r²SCAN+rVV10": [-29.4, -21.0, -15.0], "optB88-vdW": [-21.8, -14.6, -9.7], "RPBE": [-10.0, -4.9, -1.4], "range": [19.4, 16.1, 13.6], "range_without_RPBE": [7.6, 6.4, 5.3]}}, "in_rev-vdW-DF2": {"bonded": "C to 4 Mo; C to 3 Mo; C to 2 Mo (×2)", "bonds_to_the_slab_Å": {"C1–Mo(s)": [2.27, 2.31, 2.37, 2.4], "C3–Mo(s)": [2.08, 2.29, 2.56], "C4–Mo(s)": [2.23, 2.47], "C6–Mo(s)": [2.33, 2.46]}, "own_bonds_Å": {"C1–H2": 1.14, "C1–C3": 1.43, "C3–C4": 1.43, "C4–H5": 1.13, "C4–C6": 1.49, "C6–H7": 1.1, "C6–H8": 1.1}, "bader_charge_e": -1.71, "bader_charges_e": {"C1": -0.64, "H2": -0.02, "C3": -0.49, "C4": -0.25, "H5": -0.02, "C6": -0.33, "H7": 0.02, "H8": 0.01}, "work_function_eV": {"clean": 4.27, "with_it": 4.07}, "d_band_centre_of_the_bonded_atoms_when_clean_eV": -0.15, "largest_move_of_a_slab_atom_Å": 0.2, "wavenumbers_cm-1": "175 207 272 292 354 396 435 469 547 628 647 757 866 936 1008 1067 1116 1156 1351 1381 2528 2641 2930 3004", "poses_and_their_eV_above_it_on_the_structures_mesh": [["C to 4 Mo; C to 3 Mo; C to 2 Mo (×2)", 0.0], ["C to 4 Mo (×2); C to 1 Mo; C to 2 Mo", 0.05], ["C to 4 Mo (×2); C to 1 Mo (×2)", 0.07], ["C to 4 Mo (×2); C to 2 Mo (×2)", 0.14]], "structure_Å": "C1 0.00 0.00 0.71; H2 0.13 0.72 1.59; C3 0.70 -1.24 0.90; C4 1.91 -1.73 1.47; H5 2.63 -1.03 1.99; C6 2.06 -3.19 1.68; H7 1.22 -3.67 2.19; H8 3.03 -3.45 2.14; Mo(s) 0.86 -0.15 -1.42; Mo(s) -1.77 0.35 -0.68; Mo(s) -1.01 -2.08 0.05; Mo(s) 0.02 2.27 0.03; Mo(s) 1.77 -2.63 -0.56; Mo(s) 3.52 -0.51 0.04; Mo(s) 2.54 -5.00 0.07"}, "run_times": ["a search for a fragment's poses with the learned potential PET-MAD (92 atoms): 576 s on 16 vCPUs (Intel Xeon).", "relaxations with a learned potential, and not DFT (92 atoms): 19 s on one shared H100.", "rev-vdW-DF2 relaxation of a slab, 6 runs (84 to 92 atoms): 71 to 232 s each on 16 vCPUs (AMD EPYC, Intel Xeon).", "rev-vdW-DF2 single point on a slab, with a search for lower electronic states, 4 runs (84 to 92 atoms): 55 to 1,747 s each on 16 vCPUs (AMD EPYC, Intel Xeon).", "r²SCAN+rVV10 single point on a slab, with a search for lower electronic states, 2 runs (84 to 92 atoms): 183 to 208 s each on 16 vCPUs (AMD EPYC).", "optB88-vdW single point on a slab, with a search for lower electronic states, 2 runs (84 to 92 atoms): 81 to 136 s each on 16 vCPUs (AMD EPYC, Intel Xeon).", "RPBE single point on a slab, with a search for lower electronic states, 2 runs (84 to 92 atoms): 74 to 168 s each on 16 vCPUs (AMD EPYC, Intel Xeon).", "rev-vdW-DF2 force constants of an adsorbate by finite differences in the DFT code, 2 runs (92 atoms): 913 to 1,205 s each on 16 vCPUs (Intel Xeon)."]}